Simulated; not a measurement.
{"formula": "Zr", "space_group": "P6_3/mmc", "property": "sound speeds, the Debye temperature, and rough estimates of the thermal conductivity", "method": {"name": "Christoffel's equation for sound, starting from the crystal as relaxed in rev-vdW-DF2", "program": "VASP 6.6.1", "run_in": "rev-vdW-DF2", "by_quantity": ["Debye temperature, longitudinal speed of sound, transverse speed of sound: rev-vdW-DF2, from the elastic constants"], "in_general": "The elastic constants, from strained cells in the ground state's own method, give the speeds and the Debye temperature. Cahill's model gives the conductivity of a glass, and Slack's formula a rough one for the crystal, with no scattering calculated and the anharmonicity guessed from Poisson's ratio. In our test on 51 measured crystals, with r²SCAN's elastic constants, Slack's was typically off by a factor of 2.6, either way. The ground state's own program gives the stresses. Our own scripts fit the elastic constants to them, and apply the published formulas."}, "values": {"longitudinal_sound_speed_of_a_polycrystal_in_km/s": 4.62, "shear_sound_speed_of_a_polycrystal_in_km/s": 2.22, "Debye_mean_of_the_sound_speeds_in_km/s": 2.48, "highest_sound_speed_in_any_direction_in_km/s": 5.05, "lowest_sound_speed_in_any_direction_in_km/s": 1.86, "acoustic_impedance_of_a_polycrystal_in_MRayl": 30.6, "Debye_temperature_from_the_elastic_constants_in_K": 260, "least_lattice_thermal_conductivity_at_300_K_by_Cahill's_model_in_W/(m_K)": 0.59, "lattice_thermal_conductivity_at_300_K_by_Slack's_formula_in_W/(m_K)": null}, "structure": {"cell": {"a": 3.206, "c": 5.14}, "sites": [["Zr", "2c", "1/3", "2/3", 0.25]], "relaxed_in": "rev-vdW-DF2", "starting_structure": "a measured one from the Crystallography Open Database"}, "notes_on_the_results": {"notes": ["Sound, from the elastic constants by VASP's rev-vdW-DF2: in a polycrystal 4.62 km/s lengthwise and 2.22 in shear, from a bulk modulus of 97.7 GPa, a shear modulus of 32.6 GPa and a density of 6.62 g/cm³. Its acoustic impedance is 30.6 MRayl.", "The three waves' speeds in km/s are 4.71, 2.44 and 1.86 along a; 5.05, 1.86 and 1.86 along c. Over all directions they range from 1.86 to 5.05.", "Debye temperature: 260 K, from a mean speed of 2.48 km/s, which is over the single crystal's directions and weights the slowest waves most.", "Cahill's model gives 0.59 W/(m K) at 300 K for the conductivity that its lattice would have as a glass, which is roughly the least that it could have.", "In rev-vdW-DF2 it is a metal, whose electrons carry and scatter heat, so Slack's estimate is left out."]}, "run_times": {"this_calculation": ["The learned potential PET-OMat, finite-difference Hessian to precondition DFT's relaxation, 4 runs (2 atoms): 1 to 13 s each on 4 vCPUs (AMD EPYC), summing to 28 s.", "VASP, rev-vdW-DF2 relaxation in a fixed cell for the elastic constants, 4 runs (2 atoms, 10,000 k-points): from 70 s (1 step) to 19 min (5 steps) on 16 vCPUs, summing to 38 min.", "Together these used 10 vCPU-hours."]}}